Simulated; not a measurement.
{"formula": "Ba3Rh2O7", "space_group": "I4/mmm", "property": "magnetic ground state among collinear orders", "method": {"name": "r²SCAN", "program": "dft", "known_error": "On oxides and halides that come out as metals without a U in our tests, it told rightly whether a magnet has a net moment or is an antiferromagnet in 25 of 44, and gave moments to 32 of 38 that have no magnetic order. Its competing phases and elements may have used any of our builds. Put on one zero, their energies agreed within 0.13 meV per atom in nine of ten, but about one magnetic run in fifty ended in another state."}, "notes": ["The moments are spins alone, and a site's is that within a sphere whose radius is about 0.4 of its atom's shortest bond. That holds only a third to three quarters of a 4d or 5d ion's spin.", "A label such as O3 counts that element's sites, in the structure's order.", "Without a U, r²SCAN can turn an insulating oxide or halide with moments into a metal.", "r²SCAN can give a metal moments that are too large, or that the real one lacks, and can choose the wrong order."], "caution": "Some of these results are doubtful; see the notes after them.", "values": {"magnetic_order": "antiferromagnetic", "kind_of_order_is_decided_in_this_method": false, "net_moment_μB_per_formula_unit": 0.0, "site_moments_μB": {"Rh": [0.56, -0.56], "O3": [0.16, -0.16]}, "list_of_orders": [{"order": "spins opposed in none of the Rh–Rh pairs at 4.01 Å, all at 4.12 Å and none at 7.16 Å", "energy_meV_per_magnetic_atom": -1.2}, {"order": "the ground state's order (spins opposed in none of the Rh–Rh pairs at 4.01 Å, all at 4.12 Å and all at 7.16 Å)", "energy_meV_per_magnetic_atom": -1.0}, {"order": "parallel spins", "energy_meV_per_magnetic_atom": 0}, {"order": "spins opposed in none of the Rh–Rh pairs at 4.01 Å, none at 4.12 Å and all at 7.16 Å", "energy_meV_per_magnetic_atom": 0.1}]}, "structure": {"cell": {"a": 4.005, "c": 21.423}, "sites": [["Ba", "2a", 0, 0, 0], ["Ba", "4e", 0, 0, 0.1836], ["Rh", "4e", 0, 0, 0.4036], ["O", "2b", 0, 0, 0.5], ["O", "4e", 0, 0, 0.3098], ["O", "8g", 0, 0.5, 0.0959]], "relaxed_in": "r²SCAN", "starting_structure": "a calculated one from the Alexandria database"}, "ground_state": {"method": "r²SCAN", "program": "dft", "energy_above_hull_meV_per_atom": 50}, "notes_on_the_results": {"notes": ["By their coarse meshes of k-points, the list's energies can be several meV off.", "The magnetic order is undecided, since the lowest states are too close to rank with confidence. One of them has a net moment of 2.3 μB per formula unit, and the values are for another. Spins are parallel out to 4.00 Å, and opposed in all of the Rh–Rh pairs at 4.13 Å and in none at 5.66 Å. The spins form alternating (001) layers, 4.1 to 6.6 Å apart. The pairs that O bridges at over 140° are Rh–O–Rh at 4.00 Å (179°), all parallel; and Rh–O–Rh at 4.13 Å (180°), all opposed.", "This is the lowest state found from 14 collinear starts. The list's distances and energies, per Rh, are from rougher runs with fewer k-points, on the structure relaxed from parallel spins. With the two compared states relaxed and with the full k-points, this state lies 2.8 meV per Rh below parallel spins. The order that is lowest in the list has no final run to set against this one, so the pattern of the opposed spins is in doubt. The list leaves out further states, from +13.1 up.", "The ground state leaves out spin–orbit coupling, which is strong on Rh, and can change or remove the moments, and with them the order and any gap."]}}